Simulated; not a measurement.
{"formula": "Rb3NbPoSe3", "space_group": "R3m", "property": "electric field gradients and quadrupole couplings", "method": {"name": "r²SCAN+rVV10", "program": "dft", "known_error": "In our tests on 74 crystals, 83 quadrupole couplings of various elements lay typically 10% from the measured ones, and within 25% four times in five, though small ones can be far off."}, "notes": ["The gradients are for atoms at rest. Vzz is the tensor's principal value of largest size. A coupling is the size of eQVzz/h, for the isotope's tabulated quadrupole moment Q (Stone, IAEA, INDC(NDS)-0833, 2021).", "Spin–orbit coupling is left out, which can move the gradients at and beside Po. In our tests it moved some heavy elements' by next to nothing, and Bi's in Bi₂Se₃ by over half.", "We haven't compared a gradient at Po with measurement, so the known error doesn't cover it.", "The remaining notes are on the crystal's structure and ground state.", "Nearly all the compounds of Po from which the hull is built are copies of like elements' compounds, so a missing competing phase is likelier than usual.", "Without spin–orbit coupling, the gap in r²SCAN+rVV10 of a compound of Pb, Bi or Po can be far wider than the real one, as it is in PbTe and Bi₂Te₃.", "With spin–orbit coupling a gap in r²SCAN+rVV10 is usually too narrow, so it needn't be nearer the real one than the gap without."], "structure": {"cell": {"a": 11.22, "c": 8.206}, "sites": [["Rb", "9b", 0.1476, 0.8524, 0], ["Nb", "3a", 0, 0, 0.623], ["Po", "3a", 0, 0, 0.286], ["Se", "9b", 0.2175, 0.7825, 0.3895]], "relaxed_in": "r²SCAN+rVV10", "starting_structure": "a guess, made by putting other elements into another crystal's structure, with its cell estimated from like compounds, by learned potentials and a fit to DFT's volumes"}, "values": {"sites": {"Rb": {"Vzz_1e21_V_per_m2": -4.35, "asymmetry": 0.25, "isotope": "87Rb", "quadrupole_coupling_size_MHz": 14.0, "highest_NQR_line_MHz": 7.09}, "Nb": {"Vzz_1e21_V_per_m2": 2.28, "asymmetry": 0.0, "Vzz_axis": "along c", "isotope": "93Nb", "quadrupole_coupling_size_MHz": 17.6, "highest_NQR_line_MHz": 2.94}, "Po": {"Vzz_1e21_V_per_m2": 28.0, "asymmetry": 0.0}, "Se": {"Vzz_1e21_V_per_m2": 3.71, "asymmetry": 0.37}}}, "ground_state": {"method": "r²SCAN+rVV10", "program": "dft", "energy_above_hull_meV_per_atom": 52, "magnetic_order": "none"}, "notes_on_the_results": {"notes": ["By Löwdin's projections, Nb's d orbitals hold 3.92 electrons, and dxy + dx²−y² − (dxz + dyz)/2 − dz² is +0.02, with z along the axis of Vzz. These counts move charge from anions to cations, so they compare only between sites with like neighbours, and to about 0.03 electron. A positive imbalance makes Vzz more positive, but uneven p orbitals, which aren't counted, often outweigh it."]}, "run_times": {"this_property": ["r²SCAN+rVV10 single point with electric field gradients (8 atoms, 175 k-points): 45 s on 4 vCPUs (Intel Xeon).", "r²SCAN+rVV10 single point (8 atoms, 175 k-points): 60 s on 4 vCPUs (Intel Xeon).", "Together these used 7.0 vCPU-minutes."]}}